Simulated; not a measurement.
{"formula": "MgPd6Sb2", "space_group": "P-62m", "property": "relaxed structure and formation energy", "method": {"name": "r²SCAN", "program": "dft", "known_error": "On compounds other than oxides and halides in our tests, it missed measured formation enthalpies by 0.06 eV per atom and volumes by 1.6% on average. Its competing phases and elements may have used any of our builds. Put on one zero, their energies agreed within 0.13 meV per atom in nine of ten, but about one magnetic run in fifty ended in another state."}, "notes": ["A learned potential took the relaxation's first steps, and DFT finished it. No distortion of lower symmetry was looked for, except any that an order of spins or orbitals brings, so the crystal may be unstable against one.", "The values with spin–orbit coupling rest on a further run, with no atom moved. All the others leave it out.", "The hull is built from a list of measured and predicted phases of these elements, in the same method. Most of those were relaxed by a learned potential and then loosely by DFT, which in a few left the potential's cell as it was.", "In our tests the cohesive energies of 22 transition metals missed by 0.4 eV per atom on average, and a compound carries its elements' errors in proportion.", "The states at the Fermi level are averaged over about 0.1 eV.", "A label such as Pd1 counts that element's sites, in the structure's order.", "The formation energy is relative to hcp Mg, fcc Pd (ferromagnetic in r²SCAN, unlike the real metal; the moments lower that metal by about 10 meV per Pd atom) and rhombohedral Sb.", "Our list of phases has no other structure of this formula, so none was compared."], "values": {"formation_energy_eV_per_atom": -0.471, "energy_above_hull_meV_per_atom": 62, "cohesive_energy_eV_per_atom": 3.96, "band_gap_eV": 0.0, "states_at_fermi_level_per_eV_per_atom": 0.35, "unenhanced_sommerfeld_coefficient_mJ_per_K2_per_mol_of_atoms": 0.81, "density_g_per_cm3": 10.07, "volume_Å3_per_atom": 16.61, "magnetic_order": "none", "formation_energy_with_spin_orbit_eV_per_atom": -0.463, "band_gap_with_spin_orbit_eV": 0.0, "states_at_fermi_level_with_spin_orbit_per_eV_per_atom": 0.35, "dimensions_of_bonding": 3, "is_polar": false, "nearest_neighbours_Å": {"Pd–Sb": 2.63, "Mg–Pd": 2.65}, "neighbours": {"Mg": "9 Pd (6 at 2.65 and 3 at 2.73 Å)", "Pd1": "1 Mg at 2.73 Å, 4 Sb at 2.82 Å and 8 Pd (4 at 2.95, 2 at 2.97 and 2 at 3.20 Å)", "Pd2": "2 Sb at 2.63 Å, 2 Mg at 2.65 Å and 8 Pd (4 at 2.95, 2 at 2.97 and 2 at 3.20 Å)", "Sb": "9 Pd (3 at 2.63 and 6 at 2.82 Å) and 2 Sb at 3.20 Å"}, "shortest_distances_of_other_pairs_Å": {"Mg–Mg": 3.2}, "lowest_mixture_of_other_formulas": [{"formula": "Mg2Pd5Sb", "space_group": "Pbam", "share_of_atoms": 0.444, "formation_energy_eV_per_atom": -0.639, "structure_is_from": "Alexandria"}, {"formula": "Pd8Sb3", "space_group": "R-3c", "share_of_atoms": 0.306, "formation_energy_eV_per_atom": -0.45, "structure_is_from": "the Materials Project"}, {"formula": "Pd2Sb", "space_group": "Cmc2_1", "share_of_atoms": 0.25, "formation_energy_eV_per_atom": -0.446, "structure_is_from": "the Materials Project"}], "energy_above_that_mixture_meV_per_atom": 62}, "structure": {"cell": {"a": 7.349, "c": 3.196}, "sites": [["Mg", "1a", 0, 0, 0], ["Pd", "3f", 0.3712, 0, 0], ["Pd", "3g", 0.7122, 0, 0.5], ["Sb", "2d", "1/3", "2/3", 0.5]], "relaxed_in": "r²SCAN", "before_relaxation": {"source": "a calculated one from the Alexandria database", "space_group": "P-62m", "cell": {"a": 7.456, "c": 3.172}, "sites": [["Mg", "1a", 0, 0, 0], ["Pd", "3f", 0.3701, 0, 0], ["Pd", "3g", 0.7093, 0, 0.5], ["Sb", "2d", "1/3", "2/3", 0.5]]}}, "notes_on_the_results": {"notes": ["No lower state came from starting with parallel spins."]}, "run_times": {"relaxation_and_ground_state": ["The learned potential PET-MAD, first guess at the structure, which DFT may not use (9 atoms): 11 s on 4 vCPUs (AMD EPYC).", "r²SCAN single point, 5 runs (9 atoms): from 13 s (112 k-points, spin-polarised) to 46 s (784 k-points) on 4 vCPUs (Intel Xeon), summing to 2.1 min.", "r²SCAN relaxation (9 atoms, 275 k-points, 7 steps): 33 s on 4 vCPUs (Intel Xeon).", "r²SCAN relaxation (9 atoms, 784 k-points, 5 steps): 10 s on 16 vCPUs (AMD EPYC).", "r²SCAN single point with band energies (9 atoms, 324 k-points, bands at 152 k-points): 29 s on 16 vCPUs (Intel Xeon).", "r²SCAN single point with density of states (9 atoms, 144 k-points, 1,152-point k-mesh for the density of states): 24 s on 4 vCPUs (Intel Xeon).", "r²SCAN+SOC single point with density of states (9 atoms, 144 k-points, 1,152-point k-mesh for the density of states): 37 s on 16 vCPUs (Intel Xeon).", "Together these used 33 vCPU-minutes."]}}